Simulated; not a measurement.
{"formula": "FeNi2PtN", "space_group": "P4/mmm", "property": "optical response and colour of a metal", "method": {"name": "r²SCAN", "program": "dft", "known_error": "In our tests on 21 metals, its reflectance near 633 nm missed the measured one by 4 percentage points in the median, but by 19 to 28 in copper, TiN and AuAl₂, and in an earlier test by 38 in VN."}, "notes": ["The spectrum is that of independent particles, without local fields or spin–orbit coupling. The free electrons' damping isn't calculated, but taken as 0.1 eV. The transitions between bands are smeared by 0.1 eV, and their lifetimes, which would smooth peaks and dips, are left out.", "A reflectance is a flat surface's at normal incidence, and the colour is that of its mirror reflection in daylight. They and ε are means over polarisations. The film is free-standing and has that mean ε, and the sunlight is AM1.5G. The sphere is far smaller than the wavelength, and a value for a range is a mean over photon energy.", "These are the figures of the magnetic order that is given, and can change much with that order. The plasma energy and colour can be far off if the moments are false.", "The lowest plasmon is taken as the first energy at which ε₁ rises through zero with an ε₂ under 2, or under 5 if that zero is sharp. The strongest peak of energy loss can lie far higher. Over 8 eV ε₁ often grazes zero, so the plasmon can be many eV wide, and another zero could have counted. Its energy hasn't been tested against measurement.", "The remaining notes are on the crystal's structure and ground state.", "r²SCAN can give a metal moments that are too large, or that the real one lacks, and can choose the wrong order."], "values": {"unscreened_plasma_energy_of_free_electrons_eV": 3.89, "least_unscreened_plasma_energy_over_polarisations_eV": 3.5, "polarisation_of_plasmon_and_onset": "across c", "lowest_plasmon_eV": 23.98, "interband_onset_eV": null, "reflectance_percent": {"450 nm": 50, "550 nm": 54, "633 nm": 54, "650 nm": 55}, "permittivity_at_633_nm": {"ε1": 0.5, "ε2": 22}, "interband_ε2": {"0.5 eV": 44, "0.75 eV": 41, "1 eV": 39, "1.25 eV": 32, "1.5 eV": 26, "2 eV": 21, "3 eV": 11, "5 eV": 9.0}, "colour_CIELAB": {"L*": 78, "a*": -2, "b*": 4, "C*": 5}, "sunlight_absorbed_by_an_opaque_piece_percent": 43, "daylight_through_a_10_nm_film_percent": 22, "width_of_hyperbolic_range_eV": 0.0, "absorption_of_a_small_sphere_in_water_um2_per_um3": {"400 to 700 nm": 16, "700 to 1350 nm": 4.9}, "mean_interband_ε2_from_800_to_2500_nm": 37}, "structure": {"cell": {"a": 3.787, "c": 3.842}, "sites": [["Fe", "1a", 0, 0, 0], ["Ni", "2e", 0, 0.5, 0.5], ["Pt", "1c", 0.5, 0.5, 0], ["N", "1b", 0, 0, 0.5]], "relaxed_in": "r²SCAN", "starting_structure": "a calculated one from the Alexandria database"}, "ground_state": {"method": "r²SCAN", "program": "dft", "energy_above_hull_meV_per_atom": 30, "magnetic_order": "ferromagnetic"}, "notes_on_the_results": {"notes": ["The free electrons' plasma energy is 3.89 eV (4.1 across c and 3.5 along c). The plasmon is given for light polarised across c, where the crystal conducts best. That polarisation's ε₁ first rises through zero at 1.26 eV, but with an ε₂ of 31 that is too damped to count as a plasmon. The lowest zero that is sharp, or has little loss, is the plasmon at 23.98 eV.", "For light polarised across c, the ε₂ of the transitions between bands is already over 1 at 0.3 eV, the lowest energy that is looked at, so no onset is given. A clear window, in which it stays under 1 just above the plasmon, is looked for only where the plasmon lies under 5 eV.", "At 633 nm, by axis, ε is −0.22 + 23i across c and 1.9 + 19i along c. Depending on the polarisation, it reflects 56% across c and 51% along c, a contrast of 5 points.", "The absorption of a small sphere of it in water has no strong, clear peak between 0.5 and 5 eV, but rises to 59 μm² per μm³ by 5 eV. The sphere's plasmon needs ε₁ near −3.5 and a small ε₂.", "From 0.59 eV to 1.20 eV, ε₁ is negative for one polarisation and positive for another, and that is the widest of several such stretches. But to count as hyperbolic it has to be larger in size than ε₂ in both, and no such range is 0.05 eV wide. Within that stretch it comes nearest at 0.64 eV, where ε is −6.4 + 53i across c and 4.1 + 37i along c."]}, "run_times": {"this_property": ["r²SCAN single point with independent-particle optics (5 atoms, 1,458 k-points, 79 bands, k·p interpolation between the k-points, spin-polarised): 2.1 min on 4 vCPUs (AMD EPYC)."]}}